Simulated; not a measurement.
{"material": "amorphous HfSiO₄ on monolayer MoS₂", "family": "amorphous insulators on monolayer channels", "design": {"channel": "MoS2", "host": "Hf", "guest": "Si", "share": 0.5, "nitrogen": 0}, "what": "one periodic stack of amorphous HfSiO₄ and monolayer MoS₂, with two interfaces", "formula": "Hf20Mo12H8O84S24Si20", "method": "A stack is periodic, with one perfect trigonal prismatic sheet of 12 formula units between the two faces of a film of the insulator. The film was melted and quenched alone by the learned potential PET-MAD, with every mass set to 25 u, and four hydrogens on each face, which extra anions balance (two H₂O in an oxide). Restraints kept it within 21 Å, the anions apart, and each hydrogen on an anion near its face. That potential, with D3's dispersion, laid the sheet on the film and set the stack's height. Then r²SCAN+rVV10 relaxed its atoms for up to about eight steps at Γ, and r²SCAN at one other k-point lined up the sheet and the film's middle by the potentials at their atoms. The insulator's edges are medians over 6 cells of the glass alone, which PET-MAD quenched and r²SCAN relaxed. They are from PBE0 with 1/ε∞ of exact exchange, in one snapshot of PET-MAD's zero-point and 300 K vibrations. The sheet is cut from the 2H crystal, as r²SCAN+rVV10 relaxes that. Its edges are the free sheet's in HSE06, each moved as spin–orbit coupling moves r²SCAN's. The code is our DFT code, but for the crystal, the spin–orbit shifts and the glass's ε∞, which are VASP's.", "check_against_measurements": {"summary": "This method failed its check, against 20 barriers for holes by photoemission on MoS₂ and WS₂ of one or more layers. A change of insulator was 1.31 eV off (root mean square), where 0.5 was allowed and predicting no change gives 1.28. The values were 1.0 eV off, and the worst, one each of TiO₂ and ZnO, 2.5 eV. Three changes of channel on silica were 0.95 eV off, against 0.57. Six conduction edges by internal photoemission were from 0.4 eV too low to 1.4 eV too high. These figures are from before hydrogen was tethered to the anions in the melt. The channel's gap, which the barrier for electrons subtracts, is unchecked, as are the density, the permittivity and the bonds.", "properties": {}}, "caveats": ["The barriers rest on the dipoles of the film's faces, which the potential and the assumed amount of hydrogen set, and the standard errors leave that out. The potential feels no long-range field, and nothing keeps a film unpolarised. So a stack's barriers are for the film's middle, between faces whose own can differ by 2 eV. An insulator that is grown on a sheet may meet it quite differently, and its screening of the sheet's gap isn't included.", "A stack has a gap if r²SCAN gives it over 0.3 eV at its one k-point. The others are averaged in, and the mean is unsound if they are the majority.", "By our own rule, a cell is partly crystallised if its cations' strongest Bragg peak is over half a perfect crystal's. Glassy ones have 0.15 to 0.4 of it, and some lie between.", "The hybrid's gaps of these glasses can miss those of real films by about 2 eV either way. Silica's is 9.9 eV against a measured 8.9 (Afanas'ev and Stesmans, 2000).", "The quick quench leaves defects in some films, such as molecules of water, or silicon with under four anions."], "against_photoemission": "This very pair wasn't compared. In the check's SiO₂ on monolayer MoS₂, the insulator's conduction edge over the channel's valence edge is 1.41 eV above one group's measured value. In the check's SiO₂ on multilayer MoS₂, the insulator's conduction edge over the channel's valence edge is 0.97 eV above one group's measured value. In the check's Hf₀.₆₄Al₀.₃₆O₁.₈₂ on multilayer MoS₂, the barrier for holes is 0.34 eV below one group's measured value. In the check's HfO₂ on multilayer MoS₂, the barrier for holes is 0.19 eV above the median of 2 series of measurements (whose values span 0.2 eV). This design may miss by another amount.", "this_stack": {"electron_barrier_ev": 1.909, "hole_barrier_ev": 3.563, "r2scan_gap_at_one_k_point_ev": 2.132}, "mean_of_all_stacks": {"electron_barrier_ev": 2.387, "hole_barrier_ev": 3.086, "percent_with_a_gap": 100.0}, "partly_crystallised": false, "strongest_bragg_peak_of_the_cations": 0.147, "closest_pair_across_without_hydrogen": {"atoms": "S–O", "angstrom": 2.82}, "hydrogens_on_no_anion": 0, "oxygens_with_two_or_more_hydrogens": 1, "silicons_with_under_four_anions": 0, "quench_ps": 14.1, "structure_from_learned_potential": {"lattice_angstrom": [[11.0, 0.0, 0.0], [-5.5, 9.526, 0.0], [0.0, 0.0, 25.37]], "sites_fractional": [["Mo", 0.176, 0.6536, 0.0563], ["S", 0.8432, 0.3218, 0.9951], ["S", 0.8428, 0.3214, 0.1175], ["Mo", 0.3436, 0.9872, 0.0552], ["S", 0.0095, 0.6537, 0.9949], ["S", 0.0097, 0.6547, 0.1174], ["Mo", 0.1766, 0.1548, 0.0565], ["S", 0.8422, 0.8212, 0.9953], ["S", 0.8447, 0.8232, 0.1178], ["Mo", 0.3428, 0.4894, 0.0577], ["S", 0.0103, 0.1556, 0.995], ["S", 0.0099, 0.156, 0.1175], ["Mo", 0.51, 0.8214, 0.0565], ["S", 0.1773, 0.488, 0.9955], ["S", 0.1749, 0.4882, 0.1182], ["Mo", 0.5103, 0.3219, 0.0568], ["S", 0.1762, 0.988, 0.9945], ["S", 0.1784, 0.9866, 0.116], ["Mo", 0.676, 0.6547, 0.0571], ["S", 0.3445, 0.3252, 0.997], ["S", 0.3428, 0.3212, 0.1186], ["Mo", 0.8432, 0.9891, 0.0563], ["S", 0.5094, 0.6544, 0.9959], ["S", 0.5101, 0.6562, 0.1186], ["Mo", 0.6766, 0.155, 0.0562], ["S", 0.3433, 0.8195, 0.9947], ["S", 0.3426, 0.8213, 0.117], ["Mo", 0.8429, 0.4876, 0.0563], ["S", 0.5106, 0.1563, 0.9948], ["S", 0.5091, 0.1537, 0.1173], ["Mo", 0.0101, 0.8208, 0.0558], ["S", 0.6763, 0.4888, 0.9956], ["S", 0.6769, 0.4877, 0.1179], ["Mo", 0.0099, 0.322, 0.0563], ["S", 0.6763, 0.9882, 0.9952], ["S", 0.6765, 0.9892, 0.1177], ["Si", 0.7333, 0.7206, 0.2704], ["O", 0.7264, 0.3881, 0.7158], ["O", 0.9772, 0.4176, 0.6001], ["O", 0.391, 0.1336, 0.3231], ["O", 0.9023, 0.8277, 0.2684], ["O", 0.2499, 0.7777, 0.6724], ["O", 0.6397, 0.7873, 0.2507], ["O", 0.7836, 0.4858, 0.6148], ["O", 0.4727, 0.9453, 0.3005], ["O", 0.6047, 0.5977, 0.5898], ["O", 0.9602, 0.944, 0.6364], ["O", 0.3716, 0.1707, 0.7995], ["O", 0.614, 0.7321, 0.4299], ["O", 0.7567, 0.3616, 0.4307], ["O", 0.937, 0.3736, 0.2962], ["Si", 0.6783, 0.448, 0.6667], ["O", 0.9078, 0.1512, 0.3487], ["O", 0.7636, 0.0881, 0.5183], ["Hf", 0.8945, 0.3695, 0.6831], ["O", 0.0547, 0.8393, 0.4946], ["Si", 0.7092, 0.9574, 0.673], ["O", 0.1487, 0.8393, 0.3053], ["Si", 0.9181, 0.4276, 0.4464], ["O", 0.94, 0.338, 0.4907], ["Hf", 0.9721, 0.7949, 0.3378], ["Hf", 0.2146, 0.9922, 0.4531], ["Hf", 0.9959, 0.5932, 0.5688], ["O", 0.1977, 0.6898, 0.5643], ["O", 0.0863, 0.8717, 0.7074], ["Si", 0.6102, 0.2572, 0.3966], ["Si", 0.0109, 0.5067, 0.3347], ["Si", 0.5486, 0.09, 0.6709], ["O", 0.3896, 0.8362, 0.7778], ["O", 0.2687, 0.1968, 0.4154], ["O", 0.0203, 0.4524, 0.3966], ["Hf", 0.051, 0.1301, 0.3857], ["O", 0.2305, 0.0959, 0.6376], ["O", 0.6565, 0.9295, 0.3581], ["Hf", 0.3423, 0.3353, 0.4799], ["Hf", 0.5707, 0.2737, 0.7784], ["O", 0.2673, 0.8809, 0.4092], ["Si", 0.905, 0.2121, 0.2914], ["O", 0.1211, 0.0571, 0.2127], ["O", 0.7847, 0.0296, 0.7284], ["O", 0.5901, 0.2946, 0.8673], ["O", 0.8287, 0.6311, 0.5332], ["Si", 0.074, 0.3393, 0.6016], ["O", 0.7762, 0.858, 0.5517], ["O", 0.0691, 0.0909, 0.7224], ["Hf", 0.163, 0.333, 0.7351], ["O", 0.5296, 0.3548, 0.6364], ["O", 0.1257, 0.0963, 0.3152], ["O", 0.0138, 0.2116, 0.5598], ["O", 0.8413, 0.6748, 0.4244], ["O", 0.9973, 0.5787, 0.6967], ["O", 0.4979, 0.1562, 0.4406], ["Hf", 0.3631, 0.1461, 0.5783], ["O", 0.7422, 0.1037, 0.2733], ["Hf", 0.3812, 0.7047, 0.7258], ["O", 0.7108, 0.2028, 0.6584], ["Hf", 0.3507, 0.2876, 0.3362], ["Hf", 0.3672, 0.8109, 0.6048], ["Si", 0.9211, 0.6961, 0.4783], ["O", 0.2986, 0.2056, 0.8895], ["Si", 0.0868, 0.7395, 0.6782], ["O", 0.2984, 0.3027, 0.2617], ["O", 0.9896, 0.1364, 0.4597], ["O", 0.1818, 0.6029, 0.3288], ["O", 0.7721, 0.0401, 0.6179], ["O", 0.4059, 0.6714, 0.6418], ["Si", 0.6297, 0.0375, 0.3222], ["O", 0.6879, 0.177, 0.794], ["O", 0.5457, 0.8986, 0.5576], ["Hf", 0.6328, 0.5759, 0.401], ["O", 0.201, 0.277, 0.8041], ["O", 0.4413, 0.0328, 0.6201], ["O", 0.1796, 0.329, 0.3566], ["Si", 0.715, 0.9592, 0.5624], ["Hf", 0.806, 0.7604, 0.6134], ["O", 0.2333, 0.4397, 0.587], ["Hf", 0.5417, 0.0609, 0.5009], ["O", 0.402, 0.7312, 0.3837], ["O", 0.6549, 0.1723, 0.3573], ["Hf", 0.9374, 0.9643, 0.7817], ["O", 0.6023, 0.4744, 0.779], ["O", 0.9769, 0.5764, 0.4795], ["O", 0.6957, 0.8094, 0.6632], ["O", 0.0094, 0.7369, 0.6205], ["O", 0.0965, 0.009, 0.8271], ["Si", 0.14, 0.1697, 0.2575], ["O", 0.3266, 0.3867, 0.69], ["O", 0.0164, 0.2104, 0.2504], ["Si", 0.0942, 0.0072, 0.6738], ["Hf", 0.268, 0.5167, 0.3887], ["O", 0.7016, 0.5985, 0.6884], ["O", 0.9367, 0.2949, 0.7509], ["O", 0.4867, 0.1334, 0.7185], ["Hf", 0.4083, 0.4876, 0.6253], ["O", 0.2466, 0.1383, 0.5133], ["O", 0.5676, 0.3656, 0.3704], ["O", 0.5733, 0.2407, 0.5442], ["O", 0.5483, 0.9359, 0.6796], ["O", 0.04, 0.2958, 0.6631], ["O", 0.0443, 0.9406, 0.3987], ["O", 0.5514, 0.9345, 0.4495], ["O", 0.4348, 0.4955, 0.3697], ["O", 0.7288, 0.6819, 0.3338], ["O", 0.2603, 0.4515, 0.4618], ["O", 0.3466, 0.9801, 0.5246], ["O", 0.5297, 0.6614, 0.7463], ["Hf", 0.6246, 0.4468, 0.5525], ["O", 0.9309, 0.5926, 0.3379], ["Si", 0.2395, 0.1642, 0.8286], ["O", 0.2158, 0.5297, 0.7436], ["Si", 0.5617, 0.8333, 0.407], ["O", 0.6732, 0.5774, 0.2358], ["Si", 0.9323, 0.1912, 0.5051], ["Hf", 0.2993, 0.8264, 0.3399], ["O", 0.7957, 0.7626, 0.7737], ["O", 0.405, 0.3556, 0.5588], ["O", 0.8708, 0.0801, 0.8186], ["O", 0.5567, 0.4585, 0.4746], ["Si", 0.6544, 0.6246, 0.751], ["Si", 0.8103, 0.148, 0.7769], ["H", 0.3425, 0.0735, 0.2937], ["H", 0.0476, 0.963, 0.2225], ["H", 0.7118, 0.5181, 0.2437], ["H", 0.6809, 0.8879, 0.2523], ["H", 0.3969, 0.9268, 0.7755], ["H", 0.2445, 0.227, 0.9136], ["H", 0.4995, 0.2748, 0.882], ["H", 0.6156, 0.2325, 0.8847]]}, "structure_after_r2scan": {"lattice_angstrom": [[11.0, 0.0, 0.0], [-5.5, 9.526, 0.0], [0.0, 0.0, 25.37]], "sites_fractional": [["Mo", 0.2008, 0.6665, 0.0575], ["S", 0.867, 0.3332, 0.9957], ["S", 0.8678, 0.3328, 0.1191], ["Mo", 0.3678, 0.9992, 0.0569], ["S", 0.0339, 0.6661, 0.996], ["S", 0.0341, 0.6664, 0.1192], ["Mo", 0.2008, 0.1658, 0.0576], ["S", 0.8669, 0.8324, 0.996], ["S", 0.8678, 0.8336, 0.1188], ["Mo", 0.3674, 0.5005, 0.0585], ["S", 0.0347, 0.1666, 0.9955], ["S", 0.0342, 0.1682, 0.1181], ["Mo", 0.5343, 0.8327, 0.0578], ["S", 0.202, 0.5005, 0.9961], ["S", 0.1995, 0.4997, 0.1194], ["Mo", 0.5346, 0.3332, 0.0582], ["S", 0.2005, 0.9991, 0.9956], ["S", 0.203, 0.9992, 0.1182], ["Mo", 0.7005, 0.666, 0.0579], ["S", 0.3685, 0.3354, 0.9977], ["S", 0.3669, 0.3323, 0.1198], ["Mo", 0.8677, 0.0, 0.0573], ["S", 0.5338, 0.6658, 0.9964], ["S", 0.5344, 0.6667, 0.1198], ["Mo", 0.7011, 0.1663, 0.0575], ["S", 0.3678, 0.8322, 0.9958], ["S", 0.3674, 0.8333, 0.1191], ["Mo", 0.8673, 0.4996, 0.0576], ["S", 0.5348, 0.1672, 0.996], ["S", 0.534, 0.1654, 0.1191], ["Mo", 0.0345, 0.833, 0.0574], ["S", 0.7004, 0.4996, 0.9963], ["S", 0.7014, 0.4997, 0.1195], ["Mo", 0.0342, 0.3336, 0.057], ["S", 0.7005, 0.9993, 0.996], ["S", 0.7014, 0.9998, 0.1192], ["Si", 0.7163, 0.6976, 0.2718], ["O", 0.7222, 0.3865, 0.7155], ["O", 0.9675, 0.4096, 0.5984], ["O", 0.3666, 0.1137, 0.335], ["O", 0.8822, 0.7912, 0.2578], ["O", 0.2453, 0.78, 0.6719], ["O", 0.6184, 0.7587, 0.2511], ["O", 0.7788, 0.4815, 0.6151], ["O", 0.4738, 0.9472, 0.2996], ["O", 0.5978, 0.595, 0.5893], ["O", 0.9507, 0.9417, 0.6376], ["O", 0.3649, 0.1693, 0.7984], ["O", 0.6092, 0.7342, 0.4312], ["O", 0.7525, 0.357, 0.4318], ["O", 0.9314, 0.385, 0.2965], ["Si", 0.6733, 0.4465, 0.6667], ["O", 0.9112, 0.1754, 0.3538], ["O", 0.7586, 0.0848, 0.5171], ["Hf", 0.8873, 0.3657, 0.6819], ["O", 0.0533, 0.8353, 0.4952], ["Si", 0.7019, 0.9547, 0.6719], ["O", 0.1563, 0.8492, 0.2993], ["Si", 0.9154, 0.4261, 0.4463], ["O", 0.9418, 0.3327, 0.4875], ["Hf", 0.9813, 0.8179, 0.3284], ["Hf", 0.2074, 0.9871, 0.4504], ["Hf", 0.9881, 0.5886, 0.5702], ["O", 0.1894, 0.6845, 0.5655], ["O", 0.0788, 0.8693, 0.7077], ["Si", 0.6054, 0.256, 0.3978], ["Si", 0.0094, 0.5197, 0.3346], ["Si", 0.5418, 0.0875, 0.6708], ["O", 0.3807, 0.8307, 0.7773], ["O", 0.2649, 0.1999, 0.4131], ["O", 0.0193, 0.4626, 0.396], ["Hf", 0.0471, 0.1297, 0.3851], ["O", 0.2218, 0.0908, 0.6366], ["O", 0.6582, 0.9329, 0.3586], ["Hf", 0.336, 0.3332, 0.4796], ["Hf", 0.564, 0.2715, 0.778], ["O", 0.2588, 0.871, 0.4093], ["Si", 0.9057, 0.2249, 0.2943], ["O", 0.079, 0.037, 0.2096], ["O", 0.7784, 0.0267, 0.7271], ["O", 0.5854, 0.2926, 0.866], ["O", 0.8244, 0.6313, 0.5358], ["Si", 0.0667, 0.3343, 0.6006], ["O", 0.771, 0.8557, 0.5511], ["O", 0.0647, 0.0905, 0.7224], ["Hf", 0.1568, 0.3314, 0.7346], ["O", 0.5246, 0.355, 0.6362], ["O", 0.0562, 0.0455, 0.3122], ["O", 0.0085, 0.2058, 0.5588], ["O", 0.8293, 0.6662, 0.429], ["O", 0.9935, 0.5759, 0.6944], ["O", 0.4901, 0.1563, 0.4412], ["Hf", 0.3556, 0.1422, 0.5775], ["O", 0.7459, 0.1106, 0.2753], ["Hf", 0.3747, 0.703, 0.7243], ["O", 0.7039, 0.1996, 0.6578], ["Hf", 0.3596, 0.2946, 0.3375], ["Hf", 0.3602, 0.8103, 0.6038], ["Si", 0.916, 0.6936, 0.4806], ["O", 0.2971, 0.2062, 0.8885], ["Si", 0.0813, 0.7386, 0.6778], ["O", 0.2774, 0.2531, 0.2657], ["O", 0.9841, 0.1254, 0.4594], ["O", 0.1805, 0.607, 0.3267], ["O", 0.7652, 0.0379, 0.6169], ["O", 0.3977, 0.6695, 0.6406], ["Si", 0.6298, 0.0397, 0.3224], ["O", 0.6812, 0.173, 0.7924], ["O", 0.5397, 0.8961, 0.5569], ["Hf", 0.633, 0.5827, 0.4014], ["O", 0.1946, 0.2758, 0.8037], ["O", 0.4358, 0.032, 0.6199], ["O", 0.1843, 0.3232, 0.352], ["Si", 0.7087, 0.9561, 0.5616], ["Hf", 0.7995, 0.758, 0.6132], ["O", 0.226, 0.4365, 0.5857], ["Hf", 0.5357, 0.0594, 0.5013], ["O", 0.4002, 0.7313, 0.3817], ["O", 0.6467, 0.1717, 0.3571], ["Hf", 0.9329, 0.962, 0.7813], ["O", 0.5941, 0.4718, 0.777], ["O", 0.9672, 0.5694, 0.4824], ["O", 0.6856, 0.8058, 0.6612], ["O", 0.0042, 0.7373, 0.6204], ["O", 0.0916, 0.0079, 0.8267], ["Si", 0.1111, 0.1427, 0.2581], ["O", 0.3188, 0.3825, 0.6886], ["O", 0.0186, 0.2217, 0.2543], ["Si", 0.087, 0.0048, 0.6738], ["Hf", 0.2666, 0.5165, 0.3837], ["O", 0.6989, 0.5987, 0.6877], ["O", 0.9307, 0.2914, 0.7494], ["O", 0.4797, 0.1316, 0.718], ["Hf", 0.4011, 0.4858, 0.6248], ["O", 0.2444, 0.1348, 0.5107], ["O", 0.5695, 0.3692, 0.3706], ["O", 0.5668, 0.2397, 0.5436], ["O", 0.541, 0.9334, 0.6791], ["O", 0.0346, 0.2926, 0.6621], ["O", 0.0428, 0.9398, 0.3994], ["O", 0.5442, 0.9362, 0.4479], ["O", 0.4379, 0.5036, 0.3648], ["O", 0.7352, 0.6984, 0.3367], ["O", 0.2568, 0.4488, 0.4563], ["O", 0.3429, 0.9757, 0.5263], ["O", 0.523, 0.6591, 0.7441], ["Hf", 0.6176, 0.4449, 0.552], ["O", 0.938, 0.6131, 0.3387], ["Si", 0.234, 0.1637, 0.8284], ["O", 0.2092, 0.5279, 0.7421], ["Si", 0.5579, 0.8348, 0.4065], ["O", 0.6336, 0.5344, 0.2517], ["Si", 0.9276, 0.1845, 0.5039], ["Hf", 0.2977, 0.831, 0.3386], ["O", 0.7888, 0.7607, 0.773], ["O", 0.3972, 0.3521, 0.5586], ["O", 0.8665, 0.0783, 0.8172], ["O", 0.5479, 0.4558, 0.4739], ["Si", 0.6482, 0.6235, 0.7498], ["Si", 0.8044, 0.145, 0.7758], ["H", 0.3517, 0.0803, 0.299], ["H", 0.0077, 0.9401, 0.2173], ["H", 0.6878, 0.4878, 0.2519], ["H", 0.66, 0.8586, 0.2468], ["H", 0.3822, 0.9188, 0.7779], ["H", 0.2524, 0.235, 0.9143], ["H", 0.4958, 0.2732, 0.8819], ["H", 0.6142, 0.234, 0.8842]]}, "definitions": "The barrier for holes is the channel's valence edge less the insulator's, and that for electrons is the insulator's conduction edge less the channel's. By our own rule, the glass's valence edge passes over one filled level for every 20 anions, which in oxides usually puts it 0.2 to 0.7 eV under the highest, and with nitrogen can put it further. Its conduction edge passes over up to as many empty levels that are spread over fewer than ten atoms.", "run_times": ["r²SCAN and HSE06 on the channel in our DFT code, 2 runs (3 to 12 atoms): 8 to 30 s each on 16 vCPUs (AMD EPYC, Intel Xeon).", "melt, quench and vibrations of the glass with PET-MAD, 6 runs (108 atoms): 848 to 2,033 s each on 4 vCPUs (AMD EPYC, Intel Xeon).", "r²SCAN relaxation of the glass in our DFT code, 6 runs (108 atoms): 125 to 521 s each on 16 vCPUs (AMD EPYC, Intel Xeon).", "levels of the glass in our DFT code, once with HSE06 and twice with dielectric-dependent PBE0, 6 runs (108 atoms): 339 to 556 s each on 16 vCPUs (AMD EPYC).", "melt and quench of the film with PET-MAD, 16 runs (132 atoms): 2,265 to 6,632 s each on 4 vCPUs (AMD EPYC).", "relaxation of the sheet on the film with PET-MAD and D3, 16 runs (168 atoms): 445 to 713 s each on 4 vCPUs (AMD EPYC).", "r²SCAN+rVV10 relaxation of the stack in our DFT code, 16 runs (168 atoms): 83 to 135 s each on 16 vCPUs (AMD EPYC, Intel Xeon)."]}